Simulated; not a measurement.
{"formula": "C5H8LiNO4", "space_group": "P1", "property": "Seebeck coefficient against doping and temperature", "of": {"carriers": "holes"}, "method": {"name": "Boltzmann equation at a constant relaxation time, on r²SCAN's bands with spin–orbit coupling and without rVV10", "program": "The DFT code and BoltzTraP2 26.3.1", "known_error": "In our only tests with gaps over 1 eV in r²SCAN, on three oxides and TiCoSb, whose gaps reach 2.2 eV, it fell short of all 14 measured coefficients, typically by a third."}, "notes": ["BoltzTraP2 interpolated the bands from 107 k-points that symmetry leaves distinct, and misses further points near the edges by about 1 meV.", "Each mass is that of one parabolic band with as many holes and the same conductivity or Seebeck coefficient.", "While one sign of carrier conducts, the coefficient depends on how the relaxation time changes with energy, and not on its length. The second set of values has scattering in proportion to the density of states, which in doped crystals missed measurements by more, nearly always falling short, and sometimes had the wrong sign.", "Doping only moves the Fermi level in the static crystal's bands, which is crude at 10²¹ per cm³. Phonon drag and polarons are left out, and whether the crystal can be so doped or so heated isn't calculated.", "The remaining notes are on the crystal's structure and ground state.", "The gap in r²SCAN+rVV10 is typically 20 to 30% too narrow, by our tests."], "caution": "Some of these results are doubtful; see the notes after them.", "values": {"net_doping_per_cm3": [1e+18, 1e+19, 1e+20, 1e+21], "seebeck_coefficient_microvolt_per_K": {"300 K": [706, 508, 310, 121], "600 K": [762, 564, 365, 166], "900 K": [798, 599, 401, 202]}, "seebeck_coefficient_with_scattering_by_density_of_states_microvolt_per_K": {"300 K": [654, 456, 260, 77], "600 K": [727, 528, 330, 133], "900 K": [768, 570, 371, 172]}, "seebeck_coefficient_by_axis_microvolt_per_K": {"best conducting": {"300 K": [713, 514, 317, 127], "600 K": [762, 564, 365, 164], "900 K": [792, 594, 395, 195]}, "second": {"300 K": [687, 489, 291, 100], "600 K": [760, 562, 364, 170], "900 K": [810, 612, 414, 219]}, "third": {"300 K": [658, 460, 264, 96], "600 K": [789, 590, 394, 217], "900 K": [859, 661, 463, 273]}}, "conductivity_over_relaxation_time_1e18_per_ohm_m_s": {"300 K": [0.0056, 0.056, 0.55, 4.7], "600 K": [0.0033, 0.033, 0.32, 2.8], "900 K": [0.0021, 0.02, 0.2, 1.8]}, "conductivity_over_relaxation_time_by_axis_1e18_per_ohm_m_s": {"best conducting": {"300 K": [0.013, 0.13, 1.3, 11], "600 K": [0.0077, 0.077, 0.76, 6.6], "900 K": [0.0048, 0.048, 0.47, 4.2]}, "second": {"300 K": [0.0037, 0.037, 0.36, 2.6], "600 K": [0.002, 0.02, 0.19, 1.6], "900 K": [0.0012, 0.012, 0.12, 1.1]}, "third": {"300 K": [0.00036, 0.0036, 0.034, 0.2], "600 K": [0.00019, 0.0019, 0.018, 0.16], "900 K": [0.00015, 0.0015, 0.014, 0.14]}}, "fermi_level_below_the_valence_band_top_eV": {"300 K": [-0.15, -0.1, -0.03, 0.04], "600 K": [-0.37, -0.25, -0.13, 0.0], "900 K": [-0.61, -0.43, -0.25, -0.07]}, "conductivity_mass_in_electron_masses": {"300 K": [5.0, 5.0, 5.1, 6.0], "600 K": [8.5, 8.6, 8.7, 10], "900 K": [14, 14, 14, 16]}, "seebeck_mass_in_electron_masses": {"300 K": [5.2, 5.2, 5.1, 4.6], "600 K": [4.0, 4.0, 4.0, 3.5], "900 K": [3.5, 3.5, 3.5, 3.2]}, "highest_power_factor_over_relaxation_time_1e10_W_per_m_K2_s": {"300 K": 8.0, "600 K": 8.0, "900 K": 7.3}, "doping_at_that_power_factor_per_cm3": {"300 K": 5e+20, "600 K": 7e+20, "900 K": 1e+21}, "seebeck_coefficient_at_that_power_factor_microvolt_per_K": {"300 K": 176, "600 K": 196, "900 K": 202}, "gap_of_these_bands_eV": 5.5}, "structure": {"cell": {"a": 5.277, "b": 7.796, "c": 7.805, "alpha": 90.2, "beta": 106.76, "gamma": 95.83}, "sites": [["Li", "1a", 0.0015, 0.0018, -0.0043], ["Li", "1a", 0.2017, 0.5228, 0.4425], ["C", "1a", 0.1138, 0.8773, 0.3643], ["C", "1a", 0.181, 0.3556, 0.0857], ["C", "1a", 0.3327, 0.6692, 0.9114], ["C", "1a", 0.4161, 0.8572, 0.8875], ["C", "1a", 0.4639, 0.394, 0.0715], ["C", "1a", 0.5355, 0.587, 0.0595], ["C", "1a", 0.6825, 0.187, 0.5189], ["C", "1a", 0.7002, 0.3813, 0.5472], ["C", "1a", 0.8687, 0.9321, 0.4096], ["C", "1a", 0.9149, 0.1232, 0.4674], ["O", "1a", 0.0219, 0.2504, 0.971], ["O", "1a", 0.1254, 0.4325, 0.2078], ["O", "1a", 0.1667, 0.9427, 0.2313], ["O", "1a", 0.2351, 0.9592, 0.8536], ["O", "1a", 0.2493, 0.7747, 0.4682], ["O", "1a", 0.515, 0.44, 0.5948], ["O", "1a", 0.6535, 0.9041, 0.8979], ["O", "1a", 0.8899, 0.4762, 0.5181], ["N", "1a", 0.5006, 0.2954, 0.9189], ["N", "1a", 0.8088, 0.8225, 0.5521], ["H", "1a", 0.097, 0.1458, 0.5792], ["H", "1a", 0.1384, 0.6584, 0.9365], ["H", "1a", 0.3057, 0.6045, 0.7816], ["H", "1a", 0.3886, 0.1749, 0.8965], ["H", "1a", 0.4538, 0.3588, 0.7994], ["H", "1a", 0.495, 0.1498, 0.4143], ["H", "1a", 0.545, 0.646, 0.1887], ["H", "1a", 0.6015, 0.3501, 0.1925], ["H", "1a", 0.657, 0.1276, 0.6408], ["H", "1a", 0.6105, 0.8208, 0.5472], ["H", "1a", 0.7019, 0.2755, 0.9452], ["H", "1a", 0.734, 0.6094, 0.0418], ["H", "1a", 0.6957, 0.9113, 0.2912], ["H", "1a", 0.8421, 0.694, 0.5361], ["H", "1a", 0.9329, 0.8665, 0.676], ["H", "1a", 0.9511, 0.1958, 0.3558]], "relaxed_in": "r²SCAN+rVV10", "starting_structure": "a measured one from the Crystallography Open Database"}, "ground_state": {"method": "r²SCAN+rVV10", "program": "dft", "energy_above_hull_meV_per_atom": 85, "magnetic_order": "none"}, "notes_on_the_results": {"notes": ["The holes are so heavy that they may hop rather than move in bands, which the calculation assumes.", "The bands have a gap of 5.50 eV, against a gap of 5.50 eV without spin–orbit coupling.", "Within 0.3 eV of their top, the valence bands have maxima at Γ (one valley), at the zone-boundary point k = (0.5, −0.5, 0) (one valley, in one spin–orbit branch, 0.07 eV lower), at the zone-boundary point k = (0, 0.5, 0) (one valley, 0.16 eV lower) and at the zone-boundary point k = (0, 0.5, 0) (one valley, 0.22 eV lower). Here k is in the reciprocal axes of the conventional cell. Valleys with a barrier of under 15 meV between them count as one. Where the coupling parts the spins, a valley that is named for a point may lie beside it.", "The values without an axis are for grains of all orientations side by side. In so low a symmetry the axes are the conductivity's principal ones, which are found anew at each doping and temperature. It can conduct under 5% as well along the third as it does at best, so the coefficient there is of little use.", "The highest power factor is sought among the dopings of 10¹⁷ to 10²¹ per cm³ that give the coefficient the carriers' own sign, and leave the Fermi level within 0.5 eV of the gap. At 900 K it is still rising at one of those limits."]}, "run_times": {"this_property": ["r²SCAN single point, 2 runs (38 atoms): 9 s (32 k-points) and 24 s (144 k-points) on 16 vCPUs (AMD EPYC).", "r²SCAN single point with band energies, 3 runs (38 atoms, 32 k-points): from 9 s (bands at 15 k-points) to 24 s (bands at 129 k-points) on 16 vCPUs (AMD EPYC), summing to 56 s.", "r²SCAN+SOC single point with band energies, 2 runs (38 atoms, 32 k-points): 66 s (bands at 74 k-points) and 70 s (bands at 73 k-points) on 16 vCPUs (AMD EPYC).", "BoltzTraP2, band interpolation and Boltzmann transport (38 atoms, 32 bands, 107 irreducible k-points): 7 s on 4 vCPUs (Intel Xeon).", "BoltzTraP2, band interpolation and search for valleys (38 atoms, 32 bands, 107 irreducible k-points): 3 s on 4 vCPUs (Intel Xeon).", "Together these used 61 vCPU-minutes."]}}